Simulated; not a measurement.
{"formula": "RuIr6Cu", "space_group": "P4/mmm", "property": "relaxed structure and formation energy", "method": {"name": "r²SCAN", "program": "our DFT code", "known_error": "On alloys and other crystals with few anions or none in our tests, it missed measured formation enthalpies by 0.05 eV per atom and volumes by 1.5% on average. Its competing phases and elements may have used any of our builds. Put on one zero, their energies agreed within 0.13 meV per atom in nine of ten, but about one magnetic run in fifty ended in another state."}, "notes": ["A learned potential took the relaxation's first steps, and DFT finished it. No distortion of lower symmetry was looked for, except any that an order of spins or orbitals brings, so the crystal may be unstable against one.", "The values with spin–orbit coupling rest on a further run, with no atom moved. All the others leave it out. In our tests on six compounds, our DFT code and VASP differed by 0.01 eV per atom on average in the coupling's effect on the formation energy.", "The hull is built from a list of measured and predicted phases of these elements, in the same method. Most of those were relaxed by a learned potential and then loosely by DFT, which in a few left the potential's cell as it was.", "In our tests the cohesive energies of 22 transition metals missed by 0.4 eV per atom on average, and a compound carries its elements' errors in proportion.", "The states at the Fermi level are averaged over about 0.1 eV.", "A label such as Ir1 counts that element's sites, in the structure's order.", "The formation energy is relative to hcp Ru, fcc Ir and fcc Cu.", "Our list of phases has no other structure of this formula, so none was compared."], "structure": {"cell": {"a": 3.817, "c": 7.615}, "sites": [["Ru", "1a", 0, 0, 0], ["Ir", "1c", 0.5, 0.5, 0], ["Ir", "1d", 0.5, 0.5, 0.5], ["Ir", "4i", 0, 0.5, 0.2479], ["Cu", "1b", 0, 0, 0.5]], "relaxed_in": "r²SCAN", "before_relaxation": {"source": "a calculated one from the Alexandria database", "space_group": "P4/mmm", "cell": {"a": 3.852, "c": 7.679}, "sites": [["Ru", "1a", 0, 0, 0], ["Ir", "1c", 0.5, 0.5, 0], ["Ir", "1d", 0.5, 0.5, 0.5], ["Ir", "4i", 0, 0.5, 0.2481], ["Cu", "1b", 0, 0, 0.5]]}}, "values": {"formation_energy_eV_per_atom": 0.04, "energy_above_hull_meV_per_atom": 70, "cohesive_energy_eV_per_atom": 6.58, "band_gap_eV": 0.0, "states_at_fermi_level_per_eV_per_atom": 1.05, "unenhanced_sommerfeld_coefficient_mJ_per_K2_per_mol_of_atoms": 2.48, "density_g_per_cm3": 19.73, "volume_Å3_per_atom": 13.87, "magnetic_order": "none", "formation_energy_with_spin_orbit_eV_per_atom": 0.029, "band_gap_with_spin_orbit_eV": 0.0, "states_at_fermi_level_with_spin_orbit_per_eV_per_atom": 1.01, "dimensions_of_bonding": 3, "is_polar": false, "nearest_neighbours_Å": {"Ir–Ir": 2.68, "Ru–Ir": 2.68, "Ir–Cu": 2.7}, "neighbours": {"Ru": "12 Ir (8 at 2.68 and 4 at 2.70 Å) [cuboctahedron]", "Ir1": "8 Ir at 2.68 Å and 4 Ru at 2.70 Å [cuboctahedron]", "Ir2": "4 Cu at 2.70 Å and 8 Ir at 2.71 Å [cuboctahedron]", "Ir3": "2 Ru at 2.68 Å, 8 Ir (2 at 2.68, 4 at 2.70 and 2 at 2.71 Å) and 2 Cu at 2.71 Å [cuboctahedron]", "Cu": "12 Ir (4 at 2.70 and 8 at 2.71 Å) [cuboctahedron]"}, "shortest_distances_of_other_pairs_Å": {"Ru–Cu": 3.81, "Ru–Ru": 3.82, "Cu–Cu": 3.82}, "lowest_mixture_of_other_formulas": [{"formula": "RuIr5", "space_group": "Cmmm", "share_of_atoms": 0.5, "formation_energy_eV_per_atom": -0.038, "structure_is_from": "Alexandria"}, {"formula": "RuIr8", "space_group": "I4/mmm", "share_of_atoms": 0.375, "formation_energy_eV_per_atom": -0.03, "structure_is_from": "Alexandria"}, {"formula": "Cu", "share_of_atoms": 0.125}], "energy_above_that_mixture_meV_per_atom": 70}, "notes_on_the_results": {"notes": ["No lower state came from starting with parallel or opposed spins. The first, coarse run had moments, which died in the relaxation."]}, "run_times": {"relaxation_and_ground_state": ["The learned potential PET-MAD, first guess at the structure, which DFT may not use (8 atoms): 18 s on 4 vCPUs (AMD EPYC).", "Our DFT code, r²SCAN single point, 18 runs: from 8 s (8 atoms, 294 k-points, light settings) to 65 s (16 atoms, 196 k-points, spin-polarised, light settings) on 4 vCPUs (Intel Xeon), summing to 6.7 min.", "Our DFT code, r²SCAN single point (16 atoms, 192 k-points, spin-polarised, light settings): 12 s on 16 vCPUs (AMD EPYC).", "Our DFT code, r²SCAN relaxation, 3 runs (8 atoms): from 7 s (810 k-points, 4 steps) to 15 s (384 k-points, spin-polarised, 5 steps) on 16 vCPUs, summing to 32 s.", "Our DFT code, r²SCAN single point with band energies (8 atoms, 384 k-points, bands at 175 k-points): 19 s on 4 vCPUs (Intel Xeon).", "Our DFT code, r²SCAN single point with density of states (8 atoms, 216 k-points, 1,728-point k-mesh for the density of states): 24 s on 4 vCPUs (Intel Xeon).", "Our DFT code, r²SCAN+SOC single point with density of states (8 atoms, 216 k-points, 1,728-point k-mesh for the density of states): 17 s on 16 vCPUs (AMD EPYC).", "Together these used 47 vCPU-minutes."]}}